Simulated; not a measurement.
{"formula": "C10H23N2O2PS2", "space_group": "P-1", "property": "effective masses", "method": {"name": "r²SCAN+rVV10 without spin–orbit coupling or phonons, as the bare bands' conductivity masses, averaged over each edge's carriers at 300 K", "program": "The DFT code and BoltzTraP2 26.3.1"}, "notes": ["A carrier's mass is the harmonic mean over directions.", "The distance to the next band is the least at one k-point, among the states within 0.1 eV of the edge.", "A density-of-states mass gives the effective density of states at 300 K, and can lie under the conductivity mass where a band isn't parabolic.", "Values are capped at 50 mₑ. A heavier mass is only rough, and the interpolation's noise can make it far too light.", "Coordinates of k are in the reciprocal axes of the conventional cell.", "The remaining notes are on the crystal's structure and ground state.", "In a crystal of molecules, the gap in r²SCAN+rVV10 was typically 35 to 45% narrower than by G₀W₀ in our tests."], "values": {"electron_mass_mₑ": 9.6, "electron_masses_by_direction_mₑ": {"at 12° from [101]": 6.5, "at 19° from [10−1]": 9.6, "at 21° from the normal to the ac plane": 19}, "electron_density_of_states_mass_mₑ": 6.2, "effective_density_of_conduction_states_at_300_K_per_cm3": 3.9e+20, "conduction_bottom_at": "zone-boundary point k = (0.5, 0, 0)", "distance_to_the_next_conduction_band_eV": 0.01, "hole_mass_mₑ": "over 50", "hole_masses_by_direction_mₑ": {"at 18° from [1−1−1]": "over 50", "at 8° from [111]": "over 50", "at 10° from [01−1]": "over 50"}, "hole_density_of_states_mass_mₑ": 18, "effective_density_of_valence_states_at_300_K_per_cm3": 1.9e+21, "valence_top_at": "zone-boundary point k = (0.5, −0.5, 0)", "distance_to_the_next_valence_band_eV": 0.17}, "structure": {"cell": {"a": 8.625, "b": 9.328, "c": 10.048, "alpha": 92.85, "beta": 100.74, "gamma": 94.84}, "sites": [["C", "2i", 0.003, 0.057, 0.1798], ["C", "2i", 0.0582, 0.214, 0.1709], ["C", "2i", 0.1814, 0.3391, 0.7077], ["C", "2i", 0.2023, 0.2677, 0.277], ["C", "2i", 0.2209, 0.4034, 0.8523], ["C", "2i", 0.2402, 0.8927, 0.4706], ["C", "2i", 0.3422, 0.3282, 0.9443], ["C", "2i", 0.3795, 0.8153, 0.5387], ["C", "2i", 0.399, 0.6776, 0.4589], ["C", "2i", 0.4007, 0.8659, 0.787], ["H", "2i", 0.0277, 0.9598, 0.721], ["H", "2i", 0.0801, 0.2328, 0.0691], ["H", "2i", 0.1004, 0.9787, 0.8989], ["H", "2i", 0.0981, -0.0097, 0.1669], ["H", "2i", 0.0956, 0.3996, 0.6452], ["H", "2i", 0.1127, 0.4085, 0.8935], ["H", "2i", 0.1302, 0.2278, 0.7063], ["H", "2i", 0.1294, 0.823, 0.4601], ["H", "2i", 0.1774, 0.2553, 0.3788], ["H", "2i", 0.2375, 0.3811, 0.2662], ["H", "2i", 0.2308, 0.9912, 0.5309], ["H", "2i", 0.2571, 0.9211, 0.37], ["H", "2i", 0.2885, 0.3384, 0.6643], ["H", "2i", 0.3, 0.2042, 0.2647], ["H", "2i", 0.293, 0.6012, 0.4477], ["H", "2i", 0.3003, 0.215, 0.9485], ["H", "2i", 0.3013, 0.681, 0.6815], ["H", "2i", 0.3673, 0.3802, 0.0467], ["H", "2i", 0.4012, 0.8816, 0.9899], ["H", "2i", 0.4163, 0.7017, 0.3574], ["H", "2i", 0.4521, 0.3315, 0.905], ["H", "2i", 0.5007, 0.6261, 0.51], ["H", "2i", 0.4882, 0.888, 0.5519], ["P", "2i", 0.221, 0.6822, 0.9174], ["O", "2i", 0.0664, 0.6948, 0.8066], ["O", "2i", 0.291, 0.5529, 0.8484], ["N", "2i", 0.3587, 0.7788, 0.6744], ["N", "2i", 0.3525, 0.8197, 0.9017], ["S", "2i", 0.1937, 0.6721, 0.1022], ["S", "2i", 0.4898, 0.9745, 0.2062]], "relaxed_in": "r²SCAN+rVV10", "starting_structure": "a measured one from the Crystallography Open Database"}, "ground_state": {"method": "r²SCAN+rVV10", "program": "dft", "energy_above_hull_meV_per_atom": 104, "magnetic_order": "none"}, "notes_on_the_results": {"notes": ["The valence band comes within 0.02 eV of its top at the zone-boundary point k = (0.5, 0, 0) too.", "Holes, whose edge lies at the zone-boundary point k = (0.5, −0.5, 0): 440 mₑ at 18° from [1−1−1], 680 at 8° from [111] and 3300 at 10° from [01−1], with a harmonic mean of 740. Their band comes within 0.02 eV of that edge at the zone-boundary point k = (0.5, 0, 0), where the gap counts as direct. Their density-of-states mass, with all bands and valleys, is 18.2 mₑ. At the edge's own wavevector, the next band lies 0.24 eV lower. Among the states within 0.1 eV of the edge, that vertical distance falls to about 0.17 eV."], "on_the_method": {"known_error": "We have no test on crystals of molecules or on bands as narrow as its electrons' and holes', whose masses depend strongly on the functional, and whose real carriers often hop as small polarons."}}, "run_times": {"this_property": ["r²SCAN+rVV10 single point with band energies, 5 runs (80 atoms, 18 k-points): from 27 s (bands at 14 k-points) to 2.3 min (bands at 320 k-points) on 16 vCPUs (Intel Xeon), summing to 6.4 min.", "BoltzTraP2, band interpolation and Boltzmann transport (80 atoms, 6 bands, 230 irreducible k-points): 3 s on 4 vCPUs (Intel Xeon).", "Together these used 1.7 vCPU-hours."]}}